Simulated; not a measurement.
{"formula": "La2N2Te", "space_group": "C2/c", "property": "effective masses", "method": {"name": "r²SCAN without spin–orbit coupling or phonons, as the bare bands' conductivity masses, averaged over each edge's carriers at 300 K", "program": "The DFT code and BoltzTraP2 26.3.1", "known_error": "In our tests against HSE06 with spin–orbit coupling, r²SCAN's mean masses were 8% off for the electrons of 12 semiconductors and 13% off for the holes of nine, which were mostly too light."}, "notes": ["A carrier's mass is the harmonic mean over directions.", "The distance to the next band is the least at one k-point, among the states within 0.1 eV of the edge.", "Coordinates of k are in the reciprocal axes of the conventional cell."], "caution": "The crystal's structure or ground state is in some doubt; see the notes after the results.", "values": {"electron_mass_mₑ": 0.5, "electron_masses_by_direction_mₑ": {"along c": 0.36, "along b": 0.51, "normal to the bc plane": 0.82}, "electron_density_of_states_mass_mₑ": 0.51, "effective_density_of_conduction_states_at_300_K_per_cm3": 9e+18, "conduction_bottom_at": "zone-boundary point k = (1, 0, 0)", "distance_to_the_next_conduction_band_eV": 0.76, "hole_mass_mₑ": 0.74, "hole_masses_by_direction_mₑ": {"along b": 0.33, "at 30° from a": 1.0, "at 30° from the normal to the ab plane": 8.9}, "hole_density_of_states_mass_mₑ": 3.0, "effective_density_of_valence_states_at_300_K_per_cm3": 1.3e+20, "valence_top_at": "near k = (1, 0.44, 0)", "distance_to_the_next_valence_band_eV": 0.13}, "structure": {"cell": {"a": 14.881, "b": 4.364, "c": 6.896, "beta": 100.18}, "sites": [["La", "8f", 0.1545, 0.2212, 0.1512], ["N", "8f", 0.2258, 0.3705, 0.5306], ["Te", "4e", 0, 0.7253, 0.25]], "relaxed_in": "r²SCAN", "starting_structure": "a calculated one from the Alexandria database"}, "ground_state": {"method": "r²SCAN", "program": "dft", "energy_above_hull_meV_per_atom": 32, "magnetic_order": "none"}, "notes_on_the_results": {"notes": ["The remaining notes are on the crystal's structure and ground state.", "Without spin–orbit coupling, a narrow gap in r²SCAN of a compound of Sb, Te, Hg or Tl can be too wide as well as too narrow."]}, "run_times": {"this_property": ["r²SCAN single point with band energies, 5 runs (10 atoms, 120 k-points): from 9 s (bands at 69 k-points) to 29 s (bands at 320 k-points) on 16 vCPUs (AMD EPYC), summing to 1.7 min.", "r²SCAN single point with band energies, 2 runs (10 atoms, 120 k-points): 19 s (bands at 1 k-point) and 29 s (bands at 40 k-points) on 4 vCPUs.", "BoltzTraP2, band interpolation and Boltzmann transport (10 atoms, 4 bands, 618 irreducible k-points): 21 s on 4 vCPUs (Intel Xeon).", "Together these used 32 vCPU-minutes."]}}